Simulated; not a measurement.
{"material": "amorphous Ta₀.₆Ti₀.₄O₂.₃ on monolayer MoTe₂", "family": "amorphous insulators on monolayer channels", "design": {"channel": "MoTe2", "host": "Ta", "guest": "Ti", "share": 0.4, "nitrogen": 0}, "what": "one periodic stack of amorphous Ta₀.₆Ti₀.₄O₂.₃ and monolayer MoTe₂, with two interfaces", "formula": "Mo12Ta24Ti16H8O96Te24", "method": "A stack is periodic, with one perfect trigonal prismatic sheet of 12 formula units between the two faces of a film of the insulator. The film was melted and quenched alone by the learned potential PET-MAD, with every mass set to 25 u, and four hydrogens on each face, which extra anions balance (two H₂O in an oxide). Restraints kept it within 21 Å, the anions apart, and each hydrogen on an anion near its face. That potential, with D3's dispersion, laid the sheet on the film and set the stack's height. Then r²SCAN+rVV10 relaxed its atoms for up to about eight steps at Γ, and r²SCAN at one other k-point lined up the sheet and the film's middle by the potentials at their atoms. The insulator's edges are medians over 6 cells of the glass alone, which PET-MAD quenched and r²SCAN relaxed. They are from PBE0 with 1/ε∞ of exact exchange, in one snapshot of PET-MAD's zero-point and 300 K vibrations. The sheet is cut from the 2H crystal, as r²SCAN+rVV10 relaxes that. Its edges are the free sheet's in HSE06, each moved as spin–orbit coupling moves r²SCAN's. The code is our DFT code, but for the crystal, the spin–orbit shifts and the glass's ε∞, which are VASP's.", "check_against_measurements": {"summary": "This method failed its check, against 20 barriers for holes by photoemission on MoS₂ and WS₂ of one or more layers. A change of insulator was 1.31 eV off (root mean square), where 0.5 was allowed and predicting no change gives 1.28. The values were 1.0 eV off, and the worst, one each of TiO₂ and ZnO, 2.5 eV. Three changes of channel on silica were 0.95 eV off, against 0.57. Six conduction edges by internal photoemission were from 0.4 eV too low to 1.4 eV too high. These figures are from before hydrogen was tethered to the anions in the melt. The channel's gap, which the barrier for electrons subtracts, is unchecked, as are the density, the permittivity and the bonds.", "properties": {}}, "caveats": ["The barriers rest on the dipoles of the film's faces, which the potential and the assumed amount of hydrogen set, and the standard errors leave that out. The potential feels no long-range field, and nothing keeps a film unpolarised. So a stack's barriers are for the film's middle, between faces whose own can differ by 2 eV. An insulator that is grown on a sheet may meet it quite differently, and its screening of the sheet's gap isn't included.", "A stack has a gap if r²SCAN gives it over 0.3 eV at its one k-point. The others are averaged in, and the mean is unsound if they are the majority.", "By our own rule, a cell is partly crystallised if its cations' strongest Bragg peak is over half a perfect crystal's. Glassy ones have 0.15 to 0.4 of it, and some lie between.", "The hybrid's gaps of these glasses can miss those of real films by about 2 eV either way. Silica's is 9.9 eV against a measured 8.9 (Afanas'ev and Stesmans, 2000).", "The quick quench leaves defects in some films, such as molecules of water, or silicon with under four anions."], "this_stack": {"electron_barrier_ev": 0.242, "hole_barrier_ev": 3.687, "r2scan_gap_at_one_k_point_ev": 0.773}, "mean_of_all_stacks": {"electron_barrier_ev": 0.236, "hole_barrier_ev": 3.693, "percent_with_a_gap": 93.75}, "partly_crystallised": false, "strongest_bragg_peak_of_the_cations": 0.204, "closest_pair_across_without_hydrogen": {"atoms": "Te–O", "angstrom": 3.16}, "hydrogens_on_no_anion": 0, "oxygens_with_two_or_more_hydrogens": 1, "quench_ps": 13.8, "structure_from_learned_potential": {"lattice_angstrom": [[12.271, 0.0, 0.0], [-6.135, 10.627, 0.0], [0.0, 0.0, 26.613]], "sites_fractional": [["Mo", 0.1747, 0.6702, 0.0687], ["Te", 0.8421, 0.3351, 0.0004], ["Te", 0.8415, 0.335, 0.1353], ["Mo", 0.3425, 0.002, 0.0675], ["Te", 0.0092, 0.6686, 0.0003], ["Te", 0.0079, 0.6695, 0.1362], ["Mo", 0.1754, 0.1677, 0.0666], ["Te", 0.8412, 0.8344, 0.0005], ["Te", 0.8429, 0.8356, 0.1358], ["Mo", 0.3418, 0.5018, 0.0678], ["Te", 0.0083, 0.1693, 1.0], ["Te", 0.0105, 0.1686, 0.1349], ["Mo", 0.508, 0.8337, 0.0684], ["Te", 0.1744, 0.504, 0.0016], ["Te", 0.175, 0.5027, 0.1352], ["Mo", 0.5108, 0.3345, 0.066], ["Te", 0.1751, 0.0002, 0.9997], ["Te", 0.1757, 0.0023, 0.1351], ["Mo", 0.6757, 0.6685, 0.0685], ["Te", 0.342, 0.3358, 0.9993], ["Te", 0.3448, 0.3328, 0.1323], ["Mo", 0.8426, 0.0018, 0.0678], ["Te", 0.5096, 0.6679, 0.0011], ["Te", 0.5075, 0.6664, 0.1359], ["Mo", 0.6749, 0.1681, 0.0676], ["Te", 0.3422, 0.8338, 0.0005], ["Te", 0.342, 0.8363, 0.1358], ["Mo", 0.843, 0.5026, 0.068], ["Te", 0.509, 0.1665, 0.999], ["Te", 0.5086, 0.169, 0.1349], ["Mo", 0.0085, 0.835, 0.0679], ["Te", 0.6775, 0.5038, 0.9998], ["Te", 0.6746, 0.5002, 0.1351], ["Mo", 0.0084, 0.3354, 0.0681], ["Te", 0.6745, 0.0001, 0.0006], ["Te", 0.6755, 0.0018, 0.1351], ["O", 0.7599, 0.5916, 0.5987], ["O", 0.6805, 0.5565, 0.5005], ["O", 0.7661, 0.9667, 0.7991], ["O", 0.5573, 0.2381, 0.7141], ["O", 0.3897, 0.2002, 0.2929], ["O", 0.1452, 0.2238, 0.6227], ["O", 0.2289, 0.2432, 0.7514], ["O", 0.5871, 0.6982, 0.5387], ["Ta", 0.1496, 0.8529, 0.6533], ["O", 0.679, 0.1532, 0.4604], ["Ta", 0.1144, 0.5509, 0.6844], ["O", 0.5588, 0.7292, 0.3567], ["Ti", 0.8015, 0.3095, 0.4416], ["Ti", 0.9112, 0.9575, 0.4067], ["O", 0.2306, 0.302, 0.3159], ["O", 0.4446, 0.034, 0.7771], ["O", 0.6743, 0.8313, 0.2527], ["Ti", 0.8886, 0.6112, 0.6372], ["O", 0.4509, 0.4464, 0.4465], ["Ti", 0.1007, 0.052, 0.7543], ["O", 0.4604, 0.4482, 0.5624], ["O", 0.5164, 0.2976, 0.3924], ["Ti", 0.6238, 0.5725, 0.5593], ["O", 0.8265, 0.9346, 0.6364], ["O", 0.9937, 0.1487, 0.3747], ["Ta", 0.6895, 0.8959, 0.3183], ["Ti", 0.1576, 0.6279, 0.8065], ["O", 0.1217, 0.929, 0.7226], ["Ta", 0.4527, 0.7046, 0.514], ["O", 0.6531, 0.5776, 0.407], ["O", 0.0252, 0.8184, 0.2962], ["O", 0.4257, 0.1978, 0.6076], ["Ta", 0.0533, 0.7952, 0.3579], ["O", 0.3124, 0.082, 0.4727], ["O", 0.8261, 0.6781, 0.786], ["Ta", 0.0754, 0.6982, 0.5256], ["O", 0.7505, 0.4205, 0.442], ["O", 0.8279, 0.8195, 0.4506], ["O", 0.203, 0.8185, 0.4862], ["O", 0.4581, 0.0486, 0.5383], ["O", 0.2288, 0.5562, 0.2906], ["Ta", 0.4023, 0.1708, 0.5302], ["Ta", 0.3968, 0.3862, 0.7731], ["O", 0.7103, 0.3925, 0.7927], ["O", 0.3214, 0.9981, 0.6918], ["O", 0.5693, 0.6582, 0.6367], ["O", 0.9891, 0.0739, 0.5571], ["O", 0.9651, 0.7548, 0.6699], ["O", 0.5552, 0.191, 0.8631], ["O", 0.5524, 0.8957, 0.5153], ["Ti", 0.8058, 0.6656, 0.4456], ["Ta", 0.4814, 0.8351, 0.39], ["O", 0.3481, 0.7458, 0.554], ["O", 0.4068, 0.4866, 0.8254], ["Ta", 0.1291, 0.4531, 0.4895], ["O", 0.549, 0.0604, 0.6313], ["O", 0.0366, 0.9357, 0.3944], ["O", 0.318, 0.4212, 0.6359], ["O", 0.7508, 0.8026, 0.7195], ["O", 0.0568, 0.7374, 0.5923], ["O", 0.4317, 0.6799, 0.8932], ["O", 0.0778, 0.3826, 0.3465], ["O", 0.991, 0.2646, 0.2673], ["Ti", 0.9168, 0.2175, 0.34], ["O", 0.9335, 0.6663, 0.4944], ["Ta", 0.0047, 0.0451, 0.626], ["O", 0.6391, 0.7221, 0.8206], ["O", 0.1035, 0.3291, 0.549], ["O", 0.659, 0.9316, 0.4175], ["O", 0.2978, 0.4767, 0.389], ["O", 0.4569, 0.6952, 0.4437], ["Ta", 0.6386, 0.9866, 0.7745], ["O", 0.2979, 0.8942, 0.6084], ["O", 0.2255, 0.0493, 0.8006], ["O", 0.8185, 0.8848, 0.3499], ["O", 0.8381, 0.2764, 0.379], ["O", 0.9851, 0.524, 0.6419], ["O", 0.7933, 0.1133, 0.5376], ["O", 0.7911, 0.5147, 0.6933], ["O", 0.5088, 0.8515, 0.8093], ["O", 0.69, 0.1567, 0.7876], ["O", 0.1728, 0.7374, 0.6913], ["Ta", 0.9527, 0.1763, 0.5141], ["O", 0.9027, 0.6807, 0.393], ["Ti", 0.1676, 0.3788, 0.2821], ["O", 0.0843, 0.5522, 0.5323], ["O", 0.2014, 0.7973, 0.801], ["O", 0.1126, 0.2989, 0.4571], ["Ta", 0.4822, 0.5605, 0.3915], ["O", 0.0623, 0.5399, 0.7525], ["Ta", 0.4679, 0.1313, 0.6614], ["Ta", 0.7923, 0.8206, 0.7845], ["O", 0.2145, 0.4339, 0.8967], ["Ta", 0.5705, 0.2156, 0.7926], ["O", 0.4481, 0.2744, 0.7975], ["Ti", 0.1687, 0.299, 0.3906], ["Ti", 0.5837, 0.4114, 0.4437], ["O", 0.1428, 0.5452, 0.4334], ["O", 0.441, 0.9356, 0.4313], ["O", 0.2751, 0.2216, 0.5415], ["Ti", 0.2991, 0.9444, 0.4405], ["Ti", 0.6922, 0.0189, 0.4765], ["O", 0.2554, 0.3915, 0.2242], ["Ta", 0.3894, 0.2837, 0.3457], ["O", 0.0877, 0.5556, 0.8654], ["Ti", 0.1692, 0.5731, 0.362], ["O", 0.2516, 0.2161, 0.3959], ["O", 0.2294, 0.9053, 0.381], ["O", 0.5631, 0.4902, 0.7432], ["O", 0.0961, 0.3805, 0.6896], ["O", 0.104, 0.9735, 0.6217], ["O", 0.5353, 0.3024, 0.5023], ["O", 0.5452, 0.9201, 0.3289], ["O", 0.7893, 0.0712, 0.3094], ["O", 0.8785, 0.0621, 0.4602], ["Ta", 0.6501, 0.8314, 0.6622], ["Ta", 0.2781, 0.3626, 0.5685], ["O", 0.655, 0.9675, 0.707], ["Ta", 0.4504, 0.918, 0.5792], ["Ta", 0.4624, 0.6795, 0.8291], ["O", 0.3394, 0.4622, 0.7226], ["Ta", 0.7276, 0.5237, 0.7535], ["O", 0.082, 0.6455, 0.3497], ["Ti", 0.188, 0.3077, 0.6864], ["O", 0.0423, 0.1064, 0.698], ["Ti", 0.4141, 0.5938, 0.6739], ["O", 0.3038, 0.5191, 0.5205], ["O", 0.9374, 0.3334, 0.4857], ["O", 0.4745, 0.4652, 0.3347], ["Ta", 0.2676, 0.9477, 0.7663], ["O", 0.278, 0.6107, 0.6566], ["O", 0.5053, 0.7289, 0.7119], ["O", 0.558, 0.8667, 0.6151], ["O", 0.3207, 0.7174, 0.3676], ["O", 0.9668, 0.9553, 0.7921], ["O", 0.2977, 0.6231, 0.7988], ["H", 0.3087, 0.3557, 0.2304], ["H", 0.9598, 0.1976, 0.2431], ["H", 0.308, 0.6224, 0.2782], ["H", 0.6406, 0.8557, 0.225], ["H", 0.2891, 0.5162, 0.9023], ["H", 0.2405, 0.4031, 0.8684], ["H", 0.4975, 0.204, 0.8832], ["H", 0.1156, 0.5003, 0.8802]]}, "structure_after_r2scan": {"lattice_angstrom": [[12.271, 0.0, 0.0], [-6.135, 10.627, 0.0], [0.0, 0.0, 26.613]], "sites_fractional": [["Mo", 0.2345, 0.7084, 0.0627], ["Te", 0.9017, 0.3711, 0.9945], ["Te", 0.9007, 0.3707, 0.1306], ["Mo", 0.4017, 0.0375, 0.0627], ["Te", 0.0677, 0.7051, 0.9946], ["Te", 0.0674, 0.7049, 0.1308], ["Mo", 0.2339, 0.2042, 0.0624], ["Te", 0.9007, 0.8698, 0.9945], ["Te", 0.9003, 0.8705, 0.1305], ["Mo", 0.4025, 0.5382, 0.0625], ["Te", 0.0667, 0.2033, 0.9948], ["Te", 0.0653, 0.2014, 0.1297], ["Mo", 0.5663, 0.8699, 0.0623], ["Te", 0.2336, 0.5393, 0.9971], ["Te", 0.2343, 0.5401, 0.1291], ["Mo", 0.5683, 0.371, 0.0621], ["Te", 0.2341, 0.0372, 0.9953], ["Te", 0.2342, 0.0374, 0.1302], ["Mo", 0.7351, 0.7045, 0.0626], ["Te", 0.4007, 0.3713, 0.9945], ["Te", 0.4029, 0.3707, 0.129], ["Mo", 0.9003, 0.0357, 0.062], ["Te", 0.5691, 0.7042, 0.9948], ["Te", 0.5679, 0.7041, 0.1298], ["Mo", 0.7349, 0.2054, 0.0623], ["Te", 0.4011, 0.8718, 0.9943], ["Te", 0.4018, 0.872, 0.1307], ["Mo", 0.9027, 0.5377, 0.0625], ["Te", 0.5675, 0.2042, 0.9953], ["Te", 0.5682, 0.2049, 0.1301], ["Mo", 0.0664, 0.8701, 0.0627], ["Te", 0.7359, 0.538, 0.9949], ["Te", 0.7351, 0.5372, 0.1299], ["Mo", 0.0656, 0.369, 0.0629], ["Te", 0.7336, 0.0371, 0.9948], ["Te", 0.7341, 0.0373, 0.1294], ["O", 0.7462, 0.589, 0.6007], ["O", 0.6658, 0.5494, 0.5032], ["O", 0.7398, 0.9553, 0.7989], ["O", 0.5452, 0.2285, 0.7143], ["O", 0.3746, 0.1792, 0.3], ["O", 0.1299, 0.2127, 0.6243], ["O", 0.2127, 0.2324, 0.752], ["O", 0.5705, 0.69, 0.5414], ["Ta", 0.1369, 0.8466, 0.6551], ["O", 0.6653, 0.1463, 0.4614], ["Ta", 0.0959, 0.5401, 0.6847], ["O", 0.548, 0.7224, 0.3598], ["Ti", 0.7882, 0.3026, 0.4429], ["Ti", 0.8987, 0.9485, 0.4101], ["O", 0.2232, 0.2956, 0.3176], ["O", 0.4361, 0.0245, 0.7776], ["O", 0.6615, 0.8204, 0.2564], ["Ti", 0.8744, 0.6059, 0.6388], ["O", 0.4407, 0.4429, 0.4489], ["Ti", 0.0848, 0.0432, 0.7569], ["O", 0.4446, 0.4387, 0.5653], ["O", 0.4994, 0.2867, 0.3963], ["Ti", 0.6073, 0.5646, 0.5616], ["O", 0.8071, 0.9237, 0.6387], ["O", 0.9829, 0.1411, 0.3766], ["Ta", 0.6791, 0.8891, 0.3199], ["Ti", 0.1399, 0.6186, 0.8061], ["O", 0.1102, 0.9229, 0.7242], ["Ta", 0.4358, 0.6952, 0.5158], ["O", 0.6424, 0.5687, 0.4089], ["O", 0.0093, 0.8106, 0.3], ["O", 0.4104, 0.189, 0.6091], ["Ta", 0.0416, 0.7869, 0.3609], ["O", 0.3017, 0.0786, 0.473], ["O", 0.8084, 0.6722, 0.7879], ["Ta", 0.0634, 0.6921, 0.5278], ["O", 0.7373, 0.4141, 0.444], ["O", 0.815, 0.8104, 0.4548], ["O", 0.1864, 0.8131, 0.4866], ["O", 0.4425, 0.0407, 0.5388], ["O", 0.2146, 0.5454, 0.2916], ["Ta", 0.3872, 0.1639, 0.5318], ["Ta", 0.382, 0.3758, 0.7741], ["O", 0.6965, 0.388, 0.7933], ["O", 0.3095, 0.9882, 0.6936], ["O", 0.5533, 0.6483, 0.64], ["O", 0.9703, 0.0644, 0.5595], ["O", 0.9507, 0.7492, 0.6714], ["O", 0.5488, 0.1857, 0.8626], ["O", 0.5398, 0.8883, 0.5182], ["Ti", 0.7927, 0.6566, 0.4488], ["Ta", 0.469, 0.8279, 0.3919], ["O", 0.3298, 0.74, 0.5529], ["O", 0.3899, 0.4741, 0.8264], ["Ta", 0.1137, 0.4449, 0.4909], ["O", 0.5392, 0.0554, 0.6304], ["O", 0.0253, 0.9272, 0.399], ["O", 0.3, 0.4105, 0.6379], ["O", 0.7314, 0.7937, 0.7222], ["O", 0.0463, 0.7322, 0.5946], ["O", 0.4065, 0.6616, 0.8938], ["O", 0.0691, 0.3737, 0.3487], ["O", 0.9807, 0.2556, 0.2699], ["Ti", 0.9076, 0.211, 0.3415], ["O", 0.9182, 0.6563, 0.4987], ["Ta", 0.9879, 0.0346, 0.6283], ["O", 0.6192, 0.7127, 0.8229], ["O", 0.0875, 0.3202, 0.551], ["O", 0.6463, 0.924, 0.4205], ["O", 0.289, 0.4697, 0.3901], ["O", 0.4432, 0.6893, 0.446], ["Ta", 0.6103, 0.9758, 0.7755], ["O", 0.2857, 0.8901, 0.61], ["O", 0.2106, 0.0403, 0.8023], ["O", 0.8057, 0.8767, 0.3542], ["O", 0.8287, 0.2701, 0.3811], ["O", 0.9679, 0.5143, 0.6419], ["O", 0.7783, 0.1089, 0.5394], ["O", 0.7759, 0.5096, 0.6943], ["O", 0.4855, 0.8382, 0.8118], ["O", 0.6785, 0.1503, 0.7865], ["O", 0.1569, 0.7276, 0.691], ["Ta", 0.9373, 0.1684, 0.5162], ["O", 0.8937, 0.6725, 0.3972], ["Ti", 0.1585, 0.3694, 0.2817], ["O", 0.0709, 0.5451, 0.5337], ["O", 0.1892, 0.7902, 0.8012], ["O", 0.0996, 0.2919, 0.4586], ["Ta", 0.4728, 0.553, 0.3917], ["O", 0.0423, 0.5312, 0.7519], ["Ta", 0.4551, 0.1216, 0.6619], ["Ta", 0.7725, 0.8142, 0.7875], ["O", 0.169, 0.4054, 0.8881], ["Ta", 0.5621, 0.2116, 0.793], ["O", 0.4322, 0.2615, 0.7959], ["Ti", 0.1565, 0.2918, 0.3923], ["Ti", 0.5688, 0.4019, 0.4463], ["O", 0.1334, 0.5374, 0.4345], ["O", 0.4268, 0.9267, 0.4338], ["O", 0.2578, 0.2124, 0.5423], ["Ti", 0.2866, 0.9389, 0.4417], ["Ti", 0.6778, 0.0118, 0.4788], ["O", 0.2366, 0.383, 0.2229], ["Ta", 0.3746, 0.2738, 0.3481], ["O", 0.0642, 0.546, 0.8634], ["Ti", 0.1593, 0.5647, 0.3626], ["O", 0.2383, 0.2073, 0.3983], ["O", 0.2182, 0.8975, 0.3819], ["O", 0.5466, 0.4829, 0.7437], ["O", 0.0774, 0.3692, 0.6906], ["O", 0.0881, 0.9647, 0.6225], ["O", 0.5231, 0.2962, 0.5058], ["O", 0.5348, 0.9129, 0.3315], ["O", 0.7802, 0.0629, 0.3116], ["O", 0.8647, 0.0543, 0.4626], ["Ta", 0.6327, 0.8219, 0.6644], ["Ta", 0.2609, 0.3527, 0.5705], ["O", 0.6288, 0.9538, 0.7083], ["Ta", 0.4365, 0.9111, 0.5798], ["Ta", 0.4407, 0.6662, 0.8304], ["O", 0.32, 0.4497, 0.7243], ["Ta", 0.7125, 0.5198, 0.7544], ["O", 0.0719, 0.6384, 0.352], ["Ti", 0.1703, 0.2972, 0.6882], ["O", 0.0258, 0.0947, 0.6997], ["Ti", 0.397, 0.5832, 0.6764], ["O", 0.2886, 0.5094, 0.5229], ["O", 0.923, 0.3254, 0.4874], ["O", 0.4675, 0.4571, 0.3362], ["Ta", 0.2567, 0.9418, 0.7681], ["O", 0.2612, 0.6004, 0.6581], ["O", 0.4857, 0.7162, 0.7151], ["O", 0.5357, 0.852, 0.6175], ["O", 0.3102, 0.7093, 0.3684], ["O", 0.9496, 0.9481, 0.7942], ["O", 0.2761, 0.6061, 0.7982], ["H", 0.3007, 0.3602, 0.2172], ["H", 0.9433, 0.1939, 0.2434], ["H", 0.2809, 0.6142, 0.2732], ["H", 0.7059, 0.8342, 0.2251], ["H", 0.2486, 0.4775, 0.8984], ["H", 0.1882, 0.3812, 0.8563], ["H", 0.5055, 0.1949, 0.891], ["H", 0.0865, 0.4852, 0.8778]]}, "definitions": "The barrier for holes is the channel's valence edge less the insulator's, and that for electrons is the insulator's conduction edge less the channel's. By our own rule, the glass's valence edge passes over one filled level for every 20 anions, which in oxides usually puts it 0.2 to 0.7 eV under the highest, and with nitrogen can put it further. Its conduction edge passes over up to as many empty levels that are spread over fewer than ten atoms.", "run_times": ["r²SCAN and HSE06 on the channel in our DFT code, 2 runs (3 to 12 atoms): 17 to 235 s each on 16 vCPUs (AMD EPYC, Intel Xeon).", "melt, quench and vibrations of the glass with PET-MAD, 6 runs (99 atoms): 1,526 to 2,087 s each on 4 vCPUs (AMD EPYC).", "r²SCAN relaxation of the glass in our DFT code, 6 runs (99 atoms): 142 to 1,364 s each on 16 vCPUs (AMD EPYC, Intel Xeon).", "levels of the glass in our DFT code, once with HSE06 and twice with dielectric-dependent PBE0, 6 runs (99 atoms): 264 to 452 s each on 16 vCPUs (AMD EPYC, Intel Xeon).", "melt and quench of the film with PET-MAD, 16 runs (144 atoms): 1,067 to 2,737 s each on 4 vCPUs (AMD EPYC, Intel Xeon).", "relaxation of the sheet on the film with PET-MAD and D3, 16 runs (180 atoms): 475 to 878 s each on 4 vCPUs (AMD EPYC).", "r²SCAN+rVV10 relaxation of the stack in our DFT code, 16 runs (180 atoms): 129 to 225 s each on 16 vCPUs (AMD EPYC, Intel Xeon)."]}